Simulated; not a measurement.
{"formula": "K3NaFeCl6", "space_group": "C2/m", "property": "electric field gradients and quadrupole couplings", "method": {"name": "r²SCAN+U+rVV10 (U = 2.5 eV on Fe)", "program": "dft", "known_error": "In our tests on 74 crystals, none a known magnet or with a U, 83 quadrupole couplings lay typically 10% from the measured ones, but small ones can be far off, and in four salts with nearly degenerate d orbitals Fe's Mössbauer splittings were mostly 1.6 to 3 times too large."}, "notes": ["The gradients are for atoms at rest. Vzz is the tensor's principal value of largest size. A coupling is the size of eQVzz/h, for the isotope's tabulated quadrupole moment Q (Stone, IAEA, INDC(NDS)-0833, 2021). A site's number counts its element's sites in the structure's order.", "The gradients are those of the magnetic state, whose order, uneven filling of the orbitals or slight distortion can give a site a gradient or an asymmetry that the structure's symmetry forbids. Where it makes a site's atoms differ, the largest is given. An NQR line leaves out the hyperfine field of that order, which would split it.", "The remaining notes are on the crystal's structure and ground state.", "In our tests on five chlorides and bromides, the gap in r²SCAN with a U was up to 1.5 eV too narrow.", "r²SCAN+U+rVV10 can choose the wrong magnetic order, or give one to a crystal that really has none.", "With a U, an order of the d orbitals can distort a crystal far more than it really does."], "caution": "The crystal's structure or ground state is in some doubt; see the notes after the results.", "values": {"sites": {"K1": {"Vzz_1e21_V_per_m2": -2.38, "asymmetry": 0.62, "isotope": "39K", "quadrupole_coupling_size_MHz": 3.48, "highest_NQR_line_MHz": 1.85}, "K2": {"Vzz_1e21_V_per_m2": -2.29, "asymmetry": 0.53, "isotope": "39K", "quadrupole_coupling_size_MHz": 3.34, "highest_NQR_line_MHz": 1.75}, "Na": {"Vzz_1e21_V_per_m2": -0.48, "asymmetry": 0.34, "isotope": "23Na", "quadrupole_coupling_size_MHz": 1.2, "highest_NQR_line_MHz": 0.61}, "Fe": {"Vzz_1e21_V_per_m2": 20.4, "asymmetry": 0.08}, "Cl1": {"Vzz_1e21_V_per_m2": 3.85, "asymmetry": 0.22, "Vzz_axis": "towards a neighbouring Fe", "isotope": "35Cl", "quadrupole_coupling_size_MHz": 7.61, "highest_NQR_line_MHz": 3.84}, "Cl2": {"Vzz_1e21_V_per_m2": 4.39, "asymmetry": 0.07, "Vzz_axis": "towards a neighbouring Fe", "isotope": "35Cl", "quadrupole_coupling_size_MHz": 8.67, "highest_NQR_line_MHz": 4.34}}}, "structure": {"cell": {"a": 8.601, "b": 12.633, "c": 6.71, "beta": 121.99}, "sites": [["K", "2a", 0, 0, 0], ["K", "4f", 0.25, 0.25, 0.5], ["Na", "2b", 0, 0.5, 0], ["Fe", "2d", 0, 0.5, 0.5], ["Cl", "4i", 0.2214, 0, 0.5359], ["Cl", "8j", 0.1387, 0.3608, 0.8123]], "relaxed_in": "r²SCAN+U+rVV10 (U = 2.5 eV on Fe)", "starting_structure": "a calculated one from the Materials Project"}, "ground_state": {"method": "r²SCAN+U+rVV10", "program": "dft", "energy_above_hull_meV_per_atom": 70, "magnetic_order": "antiferromagnetic"}, "notes_on_the_results": {"notes": ["By Löwdin's projections, Cl1's p orbital along the axis of Vzz holds 1.87 electrons, and the two across it 1.94 each on average; Cl2's p orbital along the axis of Vzz holds 1.86 electrons, and the two across it 1.94 each on average. These counts move charge from anions to cations, so they compare only between sites with like neighbours, and to about 0.03 electron. In our tests an imbalance of under 0.2 electron followed the gradient poorly.", "The remaining notes are on the crystal's structure and ground state.", "The crystal's relaxation began in space group R-3m with 11 atoms in the primitive cell, and didn't keep that symmetry.", "The crystal lies 70 meV per atom above another structure of this formula, one from the Materials Project in space group C2/c.", "The electrons with a U may settle in several states, and this is the lowest that a search found in this cell."]}, "run_times": {"this_property": ["r²SCAN+U+rVV10 single point with electric field gradients (22 atoms, 75 k-points, spin-polarised): 27 s on 16 vCPUs (AMD EPYC).", "r²SCAN+U+rVV10 single point (22 atoms, 75 k-points, spin-polarised): 43 s on 16 vCPUs (AMD EPYC).", "Together these used 19 vCPU-minutes."]}}